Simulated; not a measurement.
{"formula": "SmAlO3", "space_group": "Pnma", "property": "the elastic constants, and the bulk, shear and Young's moduli", "method": {"name": "small strains, starting from the crystal as relaxed in r²SCAN+D3", "program": "our DFT code", "run_in": "r²SCAN+D3", "as_run": ["Our DFT code strained the relaxed crystal, in r²SCAN+D3."], "in_general": "The cell is strained slightly along each independent direction, its atoms are relaxed, and the elastic constants are read from the stresses, in the ground state's own method and magnetic order. The moduli are Hill's means for a dense polycrystal at 0 K. They say how a perfect crystal gives at first, and nothing of when it yields or breaks. Our DFT code, VASP or ABINIT gives the forces and stresses, and our own scripts fit the constants to them. Outside our DFT code they also relax the atoms, and they correct VASP's stress for its cutoff.", "caveats": ["Our PAW files hold the 4f electrons of Sm in the core, as those of a trivalent ion, so its 4f moments and levels are left out unless a method treats that shell by name."]}, "notes": ["Our DFT code strained the relaxed crystal, in r²SCAN+D3."], "values": {"bulk_modulus_in_GPa": 204, "shear_modulus_in_GPa": 127, "Young's_modulus_in_GPa": 316}, "structure": {"cell": {"a": 5.268, "b": 7.443, "c": 5.271}, "sites": [["Sm", "4c", 0.027, 0.25, 0.4932], ["Al", "4a", 0, 0, 0], ["O", "4c", 0.4906, 0.25, 0.5673], ["O", "8d", 0.2245, 0.536, 0.7252]], "relaxed_in": "r²SCAN+D3", "starting_structure": "a measured one from the Crystallography Open Database"}, "notes_on_the_results": {"notes": ["Elastic constants in GPa (atoms relaxed under strains of about 1%, x along a and y in the plane of a and b): C₁₁ = 327, C₁₂ = 107, C₁₃ = 117, C₂₂ = 346, C₂₃ = 157, C₃₃ = 417, C₄₄ = 154, C₅₅ = 106, C₆₆ = 150.", "A polycrystal, by Hill's mean: bulk modulus 204 GPa, shear modulus 127 GPa, Young's modulus 316 GPa, Poisson's ratio 0.24."]}, "run_times": {"this_calculation": ["Our DFT code, r²SCAN+D3 relaxation in a fixed cell for the elastic constants, 7 runs (20 atoms, 96 k-points): from 4 s (1 step) to 41 s (5 steps) on 16 vCPUs (AMD EPYC), summing to 2.6 min."]}}